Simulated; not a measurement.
{"formula": "MoPdAu", "space_group": "I4mm", "property": "relaxed structure and formation energy", "method": {"name": "r²SCAN", "program": "our DFT code", "known_error": "On alloys and other crystals with few anions or none in our tests, it missed measured formation enthalpies by 0.05 eV per atom and volumes by 1.5% on average. Its competing phases and elements may have used any of our builds. Put on one zero, their energies agreed within 0.13 meV per atom in nine of ten, but about one magnetic run in fifty ended in another state."}, "notes": ["A learned potential took the relaxation's first steps, and DFT finished it. No distortion of lower symmetry was looked for, except any that an order of spins or orbitals brings, so the crystal may be unstable against one.", "The values with spin–orbit coupling rest on a further run, with no atom moved. All the others leave it out. In our tests on six compounds, our DFT code and VASP differed by 0.01 eV per atom on average in the coupling's effect on the formation energy.", "The hull is built from a list of measured and predicted phases of these elements, in the same method. Most of those were relaxed by a learned potential and then loosely by DFT, which in a few left the potential's cell as it was.", "In our tests the cohesive energies of 22 transition metals missed by 0.4 eV per atom on average, and a compound carries its elements' errors in proportion.", "The states at the Fermi level are averaged over about 0.1 eV.", "The formation energy is relative to bcc Mo, fcc Pd (ferromagnetic in r²SCAN, unlike the real metal; the moments lower that metal by about 10 meV per Pd atom) and fcc Au.", "Our list of phases has no other structure of this formula, so none was compared."], "values": {"formation_energy_eV_per_atom": 0.039, "energy_above_hull_meV_per_atom": 113, "cohesive_energy_eV_per_atom": 4.35, "band_gap_eV": 0.0, "states_at_fermi_level_per_eV_per_atom": 0.66, "unenhanced_sommerfeld_coefficient_mJ_per_K2_per_mol_of_atoms": 1.56, "density_g_per_cm3": 14.02, "volume_Å3_per_atom": 15.76, "magnetic_order": "none", "formation_energy_with_spin_orbit_eV_per_atom": 0.024, "band_gap_with_spin_orbit_eV": 0.0, "states_at_fermi_level_with_spin_orbit_per_eV_per_atom": 0.67, "dimensions_of_bonding": 3, "is_polar": true, "nearest_neighbours_Å": {"Mo–Pd": 2.72, "Au–Au": 2.79}, "neighbours": {"Mo": "4 Pd at 2.72 Å, 4 Mo at 2.79 Å and 4 Au at 2.86 Å [cuboctahedron]", "Pd": "4 Mo at 2.72 Å, 4 Pd at 2.79 Å and 4 Au at 2.91 Å [cuboctahedron]", "Au": "4 Au at 2.79 Å, 4 Mo at 2.86 Å and 4 Pd at 2.91 Å [cuboctahedron]"}, "lowest_mixture_of_other_formulas": [{"formula": "PdAu", "space_group": "I4_1/amd", "share_of_atoms": 0.667, "formation_energy_eV_per_atom": -0.111, "structure_is_from": "our own calculations"}, {"formula": "Mo", "share_of_atoms": 0.333}], "energy_above_that_mixture_meV_per_atom": 113}, "structure": {"cell": {"a": 2.789, "c": 12.161}, "sites": [["Mo", "2a", 0, 0, 0], ["Pd", "2a", 0, 0, 0.3464], ["Au", "2a", 0, 0, 0.6703]], "relaxed_in": "r²SCAN", "before_relaxation": {"source": "a calculated one from the Alexandria database", "space_group": "I4mm", "cell": {"a": 2.816, "c": 12.222}, "sites": [["Mo", "2a", 0, 0, 0], ["Pd", "2a", 0, 0, 0.3469], ["Au", "2a", 0, 0, 0.6703]]}}, "notes_on_the_results": {"notes": ["No lower state came from starting with parallel or opposed spins."]}, "run_times": {"relaxation_and_ground_state": ["The learned potential PET-MAD, first guess at the structure, which DFT may not use (3 atoms): 9 s on 4 vCPUs (AMD EPYC).", "Our DFT code, r²SCAN single point, 9 runs: from 5 s (3 atoms, 675 k-points, light settings) to 32 s (6 atoms, 400 k-points, spin-polarised, light settings) on 4 vCPUs, summing to 2.0 min.", "Our DFT code, r²SCAN relaxation (3 atoms, 800 k-points, 6 steps): 15 s on 4 vCPUs (AMD EPYC).", "Our DFT code, r²SCAN relaxation (3 atoms, 4,608 k-points, 4 steps): 15 s on 16 vCPUs (AMD EPYC).", "Our DFT code, r²SCAN single point with band energies (3 atoms, 1,125 k-points, bands at 387 k-points): 10 s on 4 vCPUs (AMD EPYC).", "Our DFT code, r²SCAN single point with density of states (3 atoms, 3,087 k-points): 15 s on 4 vCPUs (Intel Xeon).", "Our DFT code, r²SCAN+SOC single point with density of states (3 atoms, 3,087 k-points): 16 s on 16 vCPUs (AMD EPYC).", "Together these used 19 vCPU-minutes."]}}